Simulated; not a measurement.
{"formula": "Cs2Pb2UTe6", "space_group": "C2/m", "property": "effective masses", "method": {"name": "r²SCAN+rVV10 without spin–orbit coupling or phonons, as the bare bands' conductivity masses, averaged over each edge's carriers at 300 K", "program": "The DFT code and BoltzTraP2 26.3.1"}, "notes": ["A carrier's mass is the harmonic mean over directions.", "The distance to the next band is the least at one k-point, among the states within 0.1 eV of the edge.", "A density-of-states mass gives the effective density of states at 300 K, and can lie under the conductivity mass where a band isn't parabolic.", "Values are capped at 50 mₑ. A heavier mass is only rough, and the interpolation's noise can make it far too light.", "In reality an actinide's 5f bands are much changed by spin–orbit coupling and by correlation, which are left out, so the figures for any edge that is made of them are only a rough guide.", "Coordinates of k are in the reciprocal axes of the conventional cell.", "The remaining notes are on the crystal's structure and ground state.", "Without spin–orbit coupling, the gap in r²SCAN+rVV10 of a compound of Pb, Bi or Po can be far wider than the real one, as it is in PbTe and Bi₂Te₃.", "With spin–orbit coupling a gap in r²SCAN+rVV10 is usually too narrow, so it needn't be nearer the real one than the gap without."], "caution": "Some of these results are doubtful; see the notes after them.", "structure": {"cell": {"a": 7.853, "b": 13.614, "c": 9.345, "beta": 108.07}, "sites": [["Cs", "4g", 0, 0.1754, 0], ["Pb", "4h", 0, 0.329, 0.5], ["U", "2c", 0, 0, 0.5], ["Te", "4i", 0.237, 0, 0.312], ["Te", "8j", 0.2259, 0.1502, 0.6941]], "relaxed_in": "r²SCAN+rVV10", "starting_structure": "a calculated one from the Alexandria database"}, "values": {"electron_mass_mₑ": "over 50", "electron_masses_by_direction_mₑ": {"along b": "over 50", "along a": "over 50", "normal to the ab plane": "over 50"}, "electron_density_of_states_mass_mₑ": 26, "effective_density_of_conduction_states_at_300_K_per_cm3": 3.4e+21, "conduction_bottom_at": "zone-boundary point k = (0.5, 0.5, 0)", "distance_to_the_next_conduction_band_eV": 0.18, "hole_mass_mₑ": 1.3, "hole_masses_by_direction_mₑ": {"along b": 0.79, "at 4° from a": 1.1, "at 4° from the normal to the ab plane": 9.1}, "hole_density_of_states_mass_mₑ": 2.2, "effective_density_of_valence_states_at_300_K_per_cm3": 8e+19, "valence_top_at": "zone-boundary point k = (0, 0, 0.5)", "distance_to_the_next_valence_band_eV": 0.04}, "ground_state": {"method": "r²SCAN+rVV10", "program": "dft", "energy_above_hull_meV_per_atom": 97, "magnetic_order": "none"}, "notes_on_the_results": {"notes": ["The conduction band comes within 0.02 eV of its bottom at the zone-boundary point k = (0, 0, 0.5) too.", "Electrons, whose edge lies at the zone-boundary point k = (0.5, 0.5, 0): 420 mₑ along b, 450 along a and 35000 normal to the ab plane, with a harmonic mean of 640. Their band comes within 0.02 eV of that edge at the zone-boundary point k = (0, 0, 0.5), where the gap counts as direct. Their density-of-states mass, with all bands and valleys, is 26.5 mₑ. At the edge's own wavevector, the next band lies 0.19 eV higher. Among the states within 0.1 eV of the edge, that vertical distance falls to about 0.18 eV.", "HSE06 puts the conduction bottom near k = (0.33, 1, −0.33), so the electrons' masses may differ from these."], "on_the_method": {"known_error": "We have no test on bands as narrow as its electrons', whose masses depend strongly on the functional, and whose real carriers often hop as small polarons."}}, "run_times": {"this_property": ["r²SCAN+rVV10 single point with band energies, 6 runs (11 atoms, 48 k-points): from 8 s (bands at 14 k-points) to 65 s (bands at 320 k-points) on 16 vCPUs (Intel Xeon), summing to 3.5 min.", "r²SCAN+rVV10 single point with band energies (11 atoms, 48 k-points, bands at 1 k-point): 19 s on 4 vCPUs (Intel Xeon).", "BoltzTraP2, band interpolation and Boltzmann transport (11 atoms, 7 bands, 523 irreducible k-points): 19 s on 4 vCPUs (AMD EPYC).", "Together these used 59 vCPU-minutes."]}}